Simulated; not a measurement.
{"formula": "Sr2LaPd", "space_group": "Cmcm", "property": "relaxed structure and formation energy", "method": {"name": "r²SCAN", "program": "dft", "known_error": "On alloys and other crystals with few anions or none in our tests, it missed measured formation enthalpies by 0.05 eV per atom and volumes by 1.5% on average. Its competing phases and elements may have used any of our builds. Put on one zero, their energies agreed within 0.13 meV per atom in nine of ten, but about one magnetic run in fifty ended in another state."}, "notes": ["A learned potential took the relaxation's first steps, and DFT finished it. No distortion of lower symmetry was looked for, except any that an order of spins or orbitals brings, so the crystal may be unstable against one.", "The hull is built from a list of measured and predicted phases of these elements, in the same method. Most of those were relaxed by a learned potential and then loosely by DFT, which in a few left the potential's cell as it was.", "In our tests the cohesive energies of 22 transition metals missed by 0.4 eV per atom on average, and a compound carries its elements' errors in proportion.", "The states at the Fermi level are averaged over about 0.1 eV.", "r²SCAN can give a metal moments that are too large, or that the real one lacks, and can choose the wrong order."], "caution": "Some of these results are doubtful; see the notes after them.", "values": {"formation_energy_eV_per_atom": -0.335, "energy_above_hull_meV_per_atom": 87, "cohesive_energy_eV_per_atom": 3.24, "band_gap_eV": 0.0, "states_at_fermi_level_per_eV_per_atom": 0.79, "unenhanced_sommerfeld_coefficient_mJ_per_K2_per_mol_of_atoms": 1.87, "density_g_per_cm3": 4.61, "volume_Å3_per_atom": 37.9, "magnetic_order": "ferromagnetic", "kind_of_order_is_decided_in_this_method": false, "net_moment_μB_per_formula_unit": 0.62, "dimensions_of_bonding": 3, "is_polar": false, "nearest_neighbours_Å": {"La–Pd": 2.82, "Sr–Pd": 3.28}, "neighbours": {"Sr": "3 Pd (2 at 3.28 and 1 at 3.70 Å, the nearest two 77° apart), 6 Sr at 3.79 to 4.18 Å and 5 La (2 at 4.08, 1 at 4.13 and 2 at 4.26 Å)", "La": "2 Pd at 2.82 Å (93° apart), 10 Sr (4 at 4.08, 2 at 4.13 and 4 at 4.26 Å) and 2 La at 4.10 Å", "Pd": "2 La at 2.82 Å (93° apart) and 6 Sr (4 at 3.28 and 2 at 3.70 Å)"}, "lowest_mixture_of_other_formulas": [{"formula": "LaPd", "space_group": "Cmcm", "share_of_atoms": 0.5, "formation_energy_eV_per_atom": -0.844, "structure_is_from": "the Materials Project"}, {"formula": "Sr", "share_of_atoms": 0.5}], "energy_above_that_mixture_meV_per_atom": 87}, "structure": {"cell": {"a": 4.098, "b": 13.791, "c": 10.731}, "sites": [["Sr", "8f", 0, 0.1406, 0.0732], ["La", "4c", 0, 0.4069, 0.25], ["Pd", "4c", 0, 0.766, 0.25]], "relaxed_in": "r²SCAN", "before_relaxation": {"source": "a guess, made by putting other elements into another crystal's structure, and relaxing or resizing it with learned potentials", "space_group": "Cmcm", "cell": {"a": 4.062, "b": 13.681, "c": 10.713}, "sites": [["Sr", "8f", 0, 0.1404, 0.0719], ["La", "4c", 0, 0.4067, 0.25], ["Pd", "4c", 0, 0.7635, 0.25]]}}, "notes_on_the_results": {"notes": ["A rougher run with slight opposed spins ended close enough in energy to parallel spins that those may not be the lowest, so the kind of order isn't decided.", "The formation energy is relative to fcc Sr (ferromagnetic in r²SCAN, unlike the real metal; the moments lower that metal by about 8 meV per Sr atom), double hcp La and fcc Pd (ferromagnetic in r²SCAN, unlike the real metal; the moments lower that metal by about 10 meV per Pd atom).", "Another structure of this formula, one from Alexandria in space group P4/nmm, lies 53 meV per atom below the crystal. That structure has a formation energy of −0.388 eV per atom and 41.7 Å³ per atom, and is listed with 8 atoms in its primitive cell. On its own mesh of k-points, that structure's gap is zero in r²SCAN.", "The relaxed crystal is itself among the listed phases, one built by analogy with a form of LaMg₂Pd."]}, "run_times": {"relaxation_and_ground_state": ["The learned potential PET-MAD, first guess at the structure, which DFT may not use (8 atoms): 8 s on 4 vCPUs (AMD EPYC).", "r²SCAN single point, 7 runs (8 atoms): from 17 s (120 k-points, light settings) to 1.7 min (120 k-points, spin-polarised, light settings) on 4 vCPUs (Intel Xeon), summing to 6.1 min.", "r²SCAN single point, 2 runs (16 atoms, spin-polarised, light settings): 16 s (72 k-points) and 36 s (60 k-points) on 16 vCPUs.", "r²SCAN relaxation, 4 runs (8 atoms): from 7 s (144 k-points, 6 steps) to 64 s (288 k-points, spin-polarised, 3 steps) on 16 vCPUs, summing to 2.5 min.", "r²SCAN single point with band energies (8 atoms, 288 k-points, bands at 150 k-points, spin-polarised): 52 s on 16 vCPUs (Intel Xeon).", "Together these used 93 vCPU-minutes."]}}